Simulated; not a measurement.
{"formula": "CaAu2Si", "space_group": "Cmcm", "property": "relaxed structure and formation energy", "method": {"name": "r²SCAN", "program": "our DFT code", "known_error": "On alloys and other crystals with few anions or none in our tests, it missed measured formation enthalpies by 0.05 eV per atom and volumes by 1.5% on average. Its competing phases and elements may have used any of our builds. Put on one zero, their energies agreed within 0.13 meV per atom in nine of ten, but about one magnetic run in fifty ended in another state."}, "notes": ["A learned potential took the relaxation's first steps, and DFT finished it. No distortion of lower symmetry was looked for, except any that an order of spins or orbitals brings, so the crystal may be unstable against one.", "The values with spin–orbit coupling rest on a further run, with no atom moved. All the others leave it out. In our tests on six compounds, our DFT code and VASP differed by 0.01 eV per atom on average in the coupling's effect on the formation energy.", "The hull is built from a list of measured and predicted phases of these elements, in the same method. Most of those were relaxed by a learned potential and then loosely by DFT, which in a few left the potential's cell as it was.", "In our tests the cohesive energies of 22 transition metals missed by 0.4 eV per atom on average, and a compound carries its elements' errors in proportion.", "The states at the Fermi level are averaged over about 0.1 eV.", "A label such as Au1 counts that element's sites, in the structure's order.", "The formation energy is relative to fcc Ca, fcc Au and diamond Si.", "Our list of phases has no other structure of this formula, so none was compared."], "values": {"formation_energy_eV_per_atom": -0.59, "energy_above_hull_meV_per_atom": 38, "cohesive_energy_eV_per_atom": 3.99, "band_gap_eV": 0.0, "states_at_fermi_level_per_eV_per_atom": 0.41, "unenhanced_sommerfeld_coefficient_mJ_per_K2_per_mol_of_atoms": 0.97, "density_g_per_cm3": 9.2, "volume_Å3_per_atom": 20.85, "magnetic_order": "none", "formation_energy_with_spin_orbit_eV_per_atom": -0.614, "band_gap_with_spin_orbit_eV": 0.0, "states_at_fermi_level_with_spin_orbit_per_eV_per_atom": 0.41, "dimensions_of_bonding": 3, "is_polar": false, "nearest_neighbours_Å": {"Au–Si": 2.38, "Ca–Au": 3.21}, "neighbours": {"Ca": "10 Au at 3.21 to 3.47 Å and 4 Si at 3.28 Å", "Au1": "1 Si at 2.38 Å, 2 Au at 2.73 Å and 6 Ca (4 at 3.21 and 2 at 3.47 Å)", "Au2": "4 Si (2 at 2.52 and 2 at 2.55 Å), 4 Au at 3.02 Å and 4 Ca (2 at 3.37 and 2 at 3.44 Å)", "Si": "5 Au (1 at 2.38, 2 at 2.52 and 2 at 2.55 Å) and 4 Ca at 3.28 Å"}, "lowest_mixture_of_other_formulas": [{"formula": "CaAuSi", "space_group": "Imm2", "share_of_atoms": 0.375, "formation_energy_eV_per_atom": -0.744, "structure_is_from": "OQMD"}, {"formula": "Ca3Au9Si2", "space_group": "Pnnm", "share_of_atoms": 0.35, "formation_energy_eV_per_atom": -0.593, "structure_is_by_analogy": true}, {"formula": "Ca2Au6Si3", "space_group": "P-62m", "share_of_atoms": 0.275, "formation_energy_eV_per_atom": -0.515, "structure_is_from": "Alexandria"}], "energy_above_that_mixture_meV_per_atom": 38}, "structure": {"cell": {"a": 4.203, "b": 18.341, "c": 4.327}, "sites": [["Ca", "4c", 0, 0.1052, 0.25], ["Au", "4c", 0, 0.4546, 0.25], ["Au", "4c", 0, 0.7487, 0.25], ["Si", "4c", 0, 0.3246, 0.25]], "relaxed_in": "r²SCAN", "before_relaxation": {"source": "a calculated one from the Alexandria database", "space_group": "Cmcm", "cell": {"a": 4.226, "b": 18.404, "c": 4.401}, "sites": [["Ca", "4c", 0, 0.1051, 0.25], ["Au", "4c", 0, 0.4547, 0.25], ["Au", "4c", 0, 0.7474, 0.25], ["Si", "4c", 0, 0.324, 0.25]]}}, "notes_on_the_results": {"notes": ["The relaxed crystal is itself among the listed phases, one from Alexandria.", "No lower state came from starting with parallel spins."]}, "run_times": {"relaxation_and_ground_state": ["The learned potential PET-MAD, first guess at the structure, which DFT may not use (8 atoms): 19 s on 4 vCPUs (Intel Xeon).", "Our DFT code, r²SCAN single point, 3 runs (8 atoms): from 6 s (216 k-points, light settings) to 21 s (216 k-points, spin-polarised, light settings) on 4 vCPUs, summing to 44 s.", "Our DFT code, r²SCAN single point, 2 runs (8 atoms): 5 s (216 k-points, spin-polarised, light settings) and 10 s (540 k-points) on 16 vCPUs.", "Our DFT code, r²SCAN relaxation, 2 runs (8 atoms, 5 steps): 7 s (280 k-points) and 11 s (540 k-points) on 16 vCPUs (AMD EPYC).", "Our DFT code, r²SCAN single point with band energies (8 atoms, 320 k-points, bands at 236 k-points): 20 s on 4 vCPUs (Intel Xeon 6975P-C).", "Our DFT code, r²SCAN single point with density of states (8 atoms, 189 k-points, 1,512-point k-mesh for the density of states): 16 s on 4 vCPUs (Intel Xeon 6975P-C).", "Our DFT code, r²SCAN+SOC single point with density of states (8 atoms, 189 k-points, 1,512-point k-mesh for the density of states): 35 s on 16 vCPUs (AMD EPYC).", "Together these used 25 vCPU-minutes."]}}